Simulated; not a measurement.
{"step": "CH3CH2I* → C2H5* + I*", "covered_by": "(Cp)*, 3 in the cell, or 1.9 a nm²", "abbreviations": {"Cp": "cyclopentadienyl, C5H5"}, "face": "Ir(111)", "about": "Part of a network of reactions for the thermal atomic layer deposition of Ir on itself. The slab was cut from the crystal at rev-vdW-DF2's lattice (a = 3.859 Å), and is 11.1 Å thick, with its lowest 67% of atoms held. In rev-vdW-DF2's tests of this slab with Cl, CO and an adatom, a finer k-mesh than the energies' moved an energy of adsorption by up to 0.02 eV (1.0%), a wider cell (where the site was the same) by 0.05 eV (2.3%), and more held layers by 0.06 eV (2.9%), where the percentages are of those energies' mean size.", "method": "Plane-wave PAW DFT in our DFT code. rev-vdW-DF2 made the structures and vibrations, from starts that learned potentials proposed, and r²SCAN+rVV10, optB88-vdW and RPBE are single points on those structures. optB88-vdW is close kin to rev-vdW-DF2, so their agreement shows little. RPBE has no dispersion, so it binds large fragments too weakly, to the slab and to each other. A star marks what is adsorbed. Energies are electronic, with no zero-point energy unless they say so. PET-MAD ran with D3 dispersion. The slab is Ir150, with its lowest 100 atoms held, in a cell of 1.61 nm² by 30 Å, with a dipole correction. Its k-mesh is 2×2 shifted for structures and 3×3 shifted for energies, which are extrapolated from a Gaussian smearing of 0.2 eV. Each energy had a search for lower electronic states. rev-vdW-DF2's also tested for a magnet, and the other methods have spin only where it found one. In a bond or a structure the slab's atoms are marked (s) and the layer's (l), and z is from the slab's highest atom under the layer alone. Atoms count as bonded within 1.22 times the sum of their covalent radii plus 0.1 Å, and hollows of different stacking aren't told apart. Wavenumbers are with the slab held still, so by the reduced mass the stretch of a bond to one of its atoms is too low, by up to about half where that atom is much the lighter. The layer is held still too, so the stretch of a heavy atom's bond to one of its light atoms can be several times too low. The layer's copies are spectators, and whatever the equation names is added to them. Every structure has that same count, which stay whole on the slab but are arranged anew, and its energy is taken against the layer alone, as its own search arranged it, which needn't be the lowest way. What is added can squeeze the spectators into the rest of a small cell, which can cost more than on a wide face at this coverage. Only a metal atom that is added, bare or in a complex, may bond to spectators, and not if one of its ligands is their like. Any other bond to one counts as another species, and so as another step. Whether such a layer would form, or last at a process's temperature, isn't tested here. Each reactant and product is at its lowest found, in a cell of its own with the whole layer.", "the_layer_alone_in_rev-vdW-DF2": {"copies_by_their_bonds": {"C to 1 Ir (×5)": 3}}, "search": "The learned potential PET-MAD began 18 scans and 40 guesses with the bonds half made, tried tops in 64 further arrangements of the spectators, and refined the lowest. DFT tried 3 of its lowest paths, and a lower one may exist. Moves between sites, of the spectators too, are taken to be faster than the step.", "known_errors": ["Against 15 barriers of small molecules on Ru, Rh, Ir and NiAl, derived from measurements (three are those of functionals that match molecular beams, one of them RPBE), the mean absolute error was 0.41 eV (46% of the mean size) in rev-vdW-DF2, 0.50 (55%) in r²SCAN+rVV10, 0.35 (39%) in optB88-vdW and 0.16 (18%) in RPBE. On average rev-vdW-DF2 put the 7 from the gas 0.56 eV (77%) too low, the 5 splittings on the surface 0.29 eV (31%) too low and the 3 recombinations 0.28 eV (22%) too high. In rev-vdW-DF2, 29 differences between them of over 0.2 eV (0.87 on average) were 58% off, and 86% had the right sign. So rev-vdW-DF2 missed our pass mark (0.2 eV and 25%, with differences under 50% off and 85% right in sign). RPBE met it. Trends between faces are barely tested. No measured case had a halogen, a precursor or a large ligand, or was on Mo or a silicide.", "That check is of clean faces. Among spectators only two values were checked, water's binding among O on Ru and CO's barrier to burning among O on Rh (with 0.44 of a layer, against the measured 0.5), and the mean absolute error was 0.18 eV (20% of the mean size) in rev-vdW-DF2, 0.33 (37%) in r²SCAN+rVV10, 0.18 (21%) in optB88-vdW and 0.27 (30%) in RPBE. These are too few for a pass.", "A lower arrangement may exist. A fragment that is no step's reactant has seldom had such a start.", "Of 161 random states and tops on covered faces, a search twice as long from another seed found one lower by over 0.1 eV for 29 (18%), by 1.12 eV at most, and only a higher one for 25. It found one for 1 of the 2 that had none.", "In 14 random cases with no spin in the narrower cells, VASP's r²SCAN+rVV10 gave the saddles' heights over their two ends within 0.008 eV of this program's on average (1.0% of their mean size), and 0.04 eV at worst."], "outcome": "The top is a saddle that was converged on DFT's forces, with a negative curvature along its mode. DFT relaxations from its two sides gave the structures before and after it. Those could stop at 0.05 eV/Å, so either may be a shelf and no true minimum.", "top_above_the_reactants_eV": {"covered": {"rev-vdW-DF2": 0.3, "r²SCAN+rVV10": 0.28, "optB88-vdW": 0.37, "RPBE": 0.47, "range": "0.19 eV, 54% of their mean size (0.09 eV without RPBE)"}, "clean": {"rev-vdW-DF2": 0.21, "r²SCAN+rVV10": 0.22, "optB88-vdW": 0.23, "RPBE": 0.28}}, "top_above_the_free_molecule_eV": {"covered": {"rev-vdW-DF2": -0.64, "r²SCAN+rVV10": -0.85, "optB88-vdW": -0.62, "RPBE": 0.64, "range": "1.49 eV, 217% of their mean size (0.23 eV without RPBE)", "signs": "differ, but only by RPBE's"}, "clean": {"rev-vdW-DF2": -0.96, "r²SCAN+rVV10": -1.19, "optB88-vdW": -0.9, "RPBE": 0.13}}, "top_above_the_products_eV": {"covered": {"rev-vdW-DF2": 1.63, "r²SCAN+rVV10": 1.84, "optB88-vdW": 1.64, "RPBE": 1.4, "range": "0.44 eV, 27% of their mean size (0.21 eV without RPBE)"}, "clean": {"rev-vdW-DF2": 1.49, "r²SCAN+rVV10": 1.67, "optB88-vdW": 1.49, "RPBE": 1.35}}, "reaction_energy_eV": {"covered": {"rev-vdW-DF2": -1.33, "r²SCAN+rVV10": -1.56, "optB88-vdW": -1.27, "RPBE": -0.93, "range": "0.63 eV, 50% of their mean size (0.29 eV without RPBE)", "signs": "agree"}, "clean": {"rev-vdW-DF2": -1.28, "r²SCAN+rVV10": -1.45, "optB88-vdW": -1.26, "RPBE": -1.07}}, "rise_of_the_top_from_the_clean_face_eV": {"rev-vdW-DF2": 0.32, "r²SCAN+rVV10": 0.35, "optB88-vdW": 0.28, "RPBE": 0.51, "range": "0.23 eV, 63% of their mean size (0.07 eV without RPBE)", "signs": "agree"}, "rates": {"about": "By transition-state theory, at kT/h over the highest in free energy of the top and the two sides, with no tunnelling, diffusion or count of equivalent paths. Where two fragments meet, a constant is per site, and is to be multiplied by both coverages. The adsorbate's atoms vibrate harmonically on a rigid slab, with imaginary modes and those under 50 cm⁻¹ raised to that, which understates the entropy of what is loosely bound. They leave out the layer's own vibrations and the entropy of its arrangements.", "°C": [200, 300, 400], "forward": {"rev-vdW-DF2_zero_point_change_to_the_top_eV": -0.12, "rev-vdW-DF2_prefactor_over_the_top_at_300_°C_per_s": "5.9e+12", "log10_rate_constant_per_s": {"rev-vdW-DF2": [10.8, 11.2, 11.5], "r²SCAN+rVV10": [11.0, 11.3, 11.6], "optB88-vdW": [10.0, 10.5, 10.9], "RPBE": [9.0, 9.7, 10.2], "range": [2.0, 1.6, 1.4], "range_without_RPBE": [1.0, 0.8, 0.7]}}, "backward": {"rev-vdW-DF2_zero_point_change_to_the_top_eV": -0.1, "rev-vdW-DF2_prefactor_over_the_top_at_300_°C_per_s": "1.2e+13", "log10_rate_constant_per_s": {"rev-vdW-DF2": [-3.3, -0.4, 1.6], "r²SCAN+rVV10": [-5.5, -2.2, 0.1], "optB88-vdW": [-3.5, -0.5, 1.5], "RPBE": [-0.8, 1.6, 3.4], "range": [4.7, 3.8, 3.3], "range_without_RPBE": [2.2, 1.8, 1.5]}}, "from_the_gas": {"about": "Of an ideal gas that is trapped at every collision, and then either leaves or takes this step, on 15 sites a nm². It assumes a free way to where the path begins, which may be a ready hole in the layer, so the real chance may be orders of magnitude lower.", "collisions_per_site_and_s_at_10_Pa": [6500.0, 5900.0, 5400.0], "log10_chance_per_collision_if_the_way_in_is_free": {"rev-vdW-DF2": [0.0, 0.0, 0.0], "r²SCAN+rVV10": [0.0, 0.0, 0.0], "optB88-vdW": [0.0, 0.0, 0.0], "RPBE": [-9.8, -8.6, -7.7], "range": [9.8, 8.6, 7.7], "range_without_RPBE": [0.0, 0.0, 0.0]}}}, "in_rev-vdW-DF2": {"apart": {"CH3CH2I*": "I to 1 Ir", "C2H5*": "C to 1 Ir", "I*": "I to 3 Ir"}, "along_the_path": {"before": {"eV_against_the_top_on_the_structures_mesh": -0.27, "parting_C5–I8_Å": 2.22, "bonded": "I to 1 Ir"}, "top": {"eV_against_the_top_on_the_structures_mesh": 0.0, "parting_C5–I8_Å": 2.6, "bonded": "I to 3 Ir"}, "after": {"eV_against_the_top_on_the_structures_mesh": -0.73, "parting_C5–I8_Å": 5.52, "bonded": "H to 1 Ir; I to 3 Ir"}}, "at_the_top": {"bonds_to_the_slab_Å": {"I8–Ir(s)": [2.75, 2.79, 2.85]}, "own_bonds_Å": {"C1–H2": 1.1, "C1–H3": 1.18, "C1–H4": 1.1, "C1–C5": 1.46, "C5–H6": 1.09, "C5–H7": 1.09, "C5–I8": 2.6}, "bader_charge_e": 0.08, "bader_charges_e": {"C1": -0.01, "H2": 0.02, "H3": 0.03, "H4": 0.02, "C5": -0.11, "H6": 0.03, "H7": 0.02, "I8": 0.09}, "work_function_eV": {"the_layer_alone": 4.04, "with_it": 3.81}, "wavenumbers_cm-1": "82i 44 56 61 65 107 185 250 287 618 782 850 952 1062 1138 1193 1299 1398 1435 1977 2958 3026 3036 3121", "to_the_nearest_spectators_Å": ["H4–H(l) 2.98", "I8–H(l) 3.34", "I8–H(l) 3.95"], "structure_Å": "C1 0.00 0.00 3.00; H2 0.89 0.63 3.11; H3 -0.02 -0.18 1.83; H4 -0.92 0.59 3.15; C5 0.05 -1.25 3.75; H6 0.99 -1.55 4.20; H7 -0.84 -1.58 4.28; I8 0.01 -3.26 2.11; Ir(s) -1.39 -2.55 -0.19; Ir(s) 0.00 -4.94 -0.19; Ir(s) 1.40 -2.53 -0.16; H(l) -2.09 3.22 2.39; H(l) -3.00 -1.87 2.48; H(l) 0.06 -7.20 2.40"}}, "notes": ["Some of the clean face's values are from a cell of another width.", "Past the top further bonds part, to give C2H4* + H* + I*, so the path doesn't end at the equation's products.", "In RPBE the reactant lies above the free molecule at this structure, so barriers and rates from that state mean little there."], "doubts": ["The barrier to getting through the layer from the gas has no estimate here, and may be what limits this step."], "run_times": ["a search for a fragment's layers with the learned potential PET-MAD (230 atoms): 4,885 s on 16 vCPUs (AMD EPYC).", "anneals by molecular dynamics, and relaxations with a learned potential, and not DFT (180 atoms): 146 s on one shared H100.", "relaxations with a learned potential, and not DFT (180 atoms): 1 s on one shared H100.", "rev-vdW-DF2 relaxation of a slab in our DFT code, 4 runs (180 atoms): 257 to 403 s each on 16 vCPUs (AMD EPYC, Intel Xeon).", "a run of our DFT code that needed more memory, 2 runs (180 to 188 atoms): 338 to 698 s each on 16 vCPUs (AMD EPYC, Intel Xeon).", "rev-vdW-DF2 single point on a slab in our DFT code, with a search for lower electronic states, 2 runs (180 to 188 atoms): 884 to 1,012 s each on 32 vCPUs (AMD EPYC, Intel Xeon).", "a search for a fragment's poses with the learned potential PET-MAD (158 atoms): 838 s on 16 vCPUs (AMD EPYC).", "a search for a step's saddles with the learned potential PET-MAD, 2 runs (158 to 188 atoms): 2,421 to 3,293 s each on 16 vCPUs (AMD EPYC, Intel Xeon).", "a search for a fragment's poses among spectators with the learned potential PET-MAD (188 atoms): 695 s on 16 vCPUs (AMD EPYC).", "rev-vdW-DF2 search for a saddle and its ends in our DFT code, with the learned potential PET-MAD choosing the steps (188 atoms): 10,844 s on 16 vCPUs (Intel Xeon).", "r²SCAN+rVV10 single point on a slab in our DFT code, with a search for lower electronic states, 2 runs (180 to 188 atoms): 746 to 1,026 s each on 16 vCPUs (AMD EPYC, Intel Xeon).", "optB88-vdW single point on a slab in our DFT code, with a search for lower electronic states, 2 runs (180 to 188 atoms): 331 to 476 s each on 16 vCPUs (AMD EPYC, Intel Xeon).", "RPBE single point on a slab in our DFT code, with a search for lower electronic states, 2 runs (180 to 188 atoms): 235 to 239 s each on 16 vCPUs (AMD EPYC).", "rev-vdW-DF2 single point on a slab in our DFT code, with a search for lower electronic states (180 atoms): 118 s on 16 vCPUs (AMD EPYC).", "rev-vdW-DF2 force constants of an adsorbate by finite differences in our DFT code, 2 runs (188 atoms): 1,449 to 2,918 s each on 16 vCPUs (AMD EPYC, Intel Xeon)."]}